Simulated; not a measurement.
{"formula": "Sr2FeOsO6", "space_group": "Fm-3m", "property": "Mössbauer parameters", "of": {"nucleus": "189Os"}, "method": {"name": "r²SCAN", "program": "dft", "known_error": "These runs use the DFT code's usual PAW data, as the ground state did."}, "notes": ["Those differ slightly, which adds to the error of any difference between the runs, and can by itself fail a check.", "The parameters are for atoms at rest. Velocities are for the γ ray of 36.2 keV. They are calculated without the U, on the structure and in the magnetic order that r²SCAN+U gave. The coupling is eQVzz, for the ground level's tabulated quadrupole moment Q of +860 mb (Stone, IAEA, INDC(NDS)-0833, 2021).", "The hyperfine field rests on the calculated magnetic order, leaves out its orbital and dipolar parts, which can be as large, and isn't given as a value. It has hardly been tested at this nucleus, and may be several times off.", "The isomer shift is against a source of ¹⁸⁹Ir, from the density at the nucleus by a straight line that is fitted to the measured shifts of 5 sites. So few sites, none of them in an alloy, make the known error itself unsure, and three of them are complex ions, which we calculated in salts of our own choice. We haven't compared this nucleus's calculated couplings with measured ones.", "Spin–orbit coupling is left out, which can move the gradients at and beside Os. In our tests it moved some heavy elements' by next to nothing, and Bi's in Bi₂Se₃ by over half.", "The gradients are those of the magnetic state, whose order, uneven filling of the orbitals or slight distortion can give a site a gradient or an asymmetry that the structure's symmetry forbids.", "The gradient at Os depends on how its open d shell is filled, which spin–orbit coupling, left out here, can change. In our tests on four salts of Fe with nearly degenerate d orbitals, the splittings were mostly 1.6 to 3 times too large.", "The remaining notes are on the crystal's structure and ground state.", "A real form can lie above another if it is made at high pressure or temperature. DFT can also misrank two forms, as r²SCAN puts rutile above anatase, and hcp Co above bcc.", "The magnetic orders were compared without spin–orbit coupling, which is strong on Os, and can change which is lowest.", "r²SCAN+U can choose the wrong magnetic order, or give one to a crystal that really has none."], "caution": "The crystal's structure or ground state is in some doubt; see the notes after the results.", "structure": {"cell": {"a": 7.88}, "sites": [["Sr", "8c", 0.25, 0.25, 0.25], ["Fe", "4a", 0, 0, 0], ["Os", "4b", 0.5, 0.5, 0.5], ["O", "24e", 0.2531, 0, 0]], "relaxed_in": "r²SCAN+U (U = 2.5 eV on Fe)", "starting_structure": "a calculated one from the Materials Project"}, "values": {"sites": {"Os": {"isomer_shift_mm_per_s": -0.19, "quadrupole_coupling_mm_per_s": 0.13, "Vzz_1e21_V_per_m2": 0.185, "asymmetry": 0, "Vzz_axis": "along ⟨100⟩ (towards a neighbouring O)", "contact_hyperfine_field_T": null}}}, "ground_state": {"method": "r²SCAN+U", "program": "dft", "energy_above_hull_meV_per_atom": 8, "magnetic_order": "antiferromagnetic"}, "notes_on_the_results": {"notes": ["At Os the calculation gives a contact hyperfine field of size 117.5 T.", "By Löwdin's projections in the DFT code, Os's d orbitals hold 5.72 electrons, and dxy + dx²−y² − (dxz + dyz)/2 − dz² is −0.02, with z along the axis of Vzz. These counts move charge from anions to cations, so they compare only between sites with like neighbours, and to about 0.03 electron. A positive imbalance makes Vzz more positive, but uneven p orbitals, which aren't counted, often outweigh it.", "The structure's symmetry would allow no gradient at Os, but the magnetic order, or a distortion too slight to be shown, breaks that symmetry.", "The remaining notes are on the crystal's structure and ground state.", "The crystal lies 8 meV per atom above another structure of this formula, one from our own calculations in space group I4/m.", "In its magnetic order, a distortion strains the crystal by up to 0.8%, which is averaged out in the structure that is given.", "The crystal has moments on Os, which has no U, and in our tests on such compounds the gap in r²SCAN+U was typically a third of HSE06's."]}, "run_times": {"this_property": ["r²SCAN single point with electric field gradients (20 atoms, 150 k-points, spin-polarised): 1.8 min on 4 vCPUs (Intel Xeon).", "r²SCAN single point, 2 runs (20 atoms, spin-polarised): 11 s (36 k-points) and 19 s (150 k-points) on 4 vCPUs (AMD EPYC).", "r²SCAN single point (20 atoms, 150 k-points, spin-polarised): 55 s on 4 vCPUs (AMD EPYC).", "Together these used 13 vCPU-minutes."]}}